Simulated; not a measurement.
{"material": "I4/mmm TaNi₂(112) on I4/mcm Ta₂Ni(211)", "family": "joints between two conductors", "design": {"substrate": "Ta2Ni", "film": "TaNi2", "fit": 1}, "method": "One abrupt interface between two stoichiometric slabs in vacuum, at 0 K, with the film strained to the substrate. Indices are on the axes of each space group's standard setting. Each crystal was relaxed beforehand in r²SCAN+rVV10 in VASP. The learned potential PET-MAD ranked its faces and endings, and with D3 chose the arrangement, and but for magnetic metals and some other magnets set the film's thinning and inner displacements and each slab's far face, which DFT holds as they are. r²SCAN+rVV10 in our DFT code (PAW, 480 eV, dipole correction) relaxed up to 6 Å on each side of the interface, and the same atoms of each slab alone, for up to three pairs of endings. The values are those of the pair with the highest work of separation less the cost of its two cuts, which is the potential's less what the bare slabs gain in DFT.", "check_against_measurements": {"summary": "The works were compared with published values for 30 pairs. The 6 pairs of solid elements, whose values rest on estimated surface energies, were 0.27 J/m² off (root mean square), but the 24 of a metal on a carbide, nitride or boride, mostly measured as liquid drops and then raised by 28% (the median by which the solid metals' calculated surface energies exceed their liquids' measured surface tensions), were 1.3 J/m² too high on average, and their differences hardly beat predicting none (1.15 against 1.26 J/m²). The work functions of 41 faces, nearly all of elements, were 0.31 eV off, and 0.11 eV too low on average. Works between other compounds, and the distance, are unchecked. About a fifth of the library was added after this comparison: most of its magnets, ordered alloys and semimetals, every crystal of over 24 atoms, and those with Pr, Nd or a noble gas.", "properties": {"work of separation": {"bar": "missed, with an error in a change of 1.18 J/m², against a bar of 0.45 and 1.44 for predicting no change", "least_change_taken_as_resolved": "1.45 J/m²"}, "contact potential": {"bar": "missed, with an error in a change of 0.41 eV, against a bar of 0.30 and 0.82 for predicting no change", "least_change_taken_as_resolved": "0.45 eV"}}}, "warnings": ["Nothing tests how far the two crystals would react in time, or whether this interface could be grown. Other faces, endings or oxygen contents can give very different values."], "caution": "Some of these results are doubtful; see the notes after them.", "substrate": {"formula": "Ta2Ni", "space_group": "I4/mcm", "lattice_lengths_A": [6.167, 6.167, 4.831], "face": "(211)", "cells_in_the_ending": 1, "outer_planes_before_relaxing": "TaNi, Ta₂ at 0.6 Å, TaNi at 1.1 Å, TaNi at 2.5 Å", "on_the_relaxed_bare_face": "each element's outermost atom lies at a depth of 0.0 Å for Ni and 0.4 Å for Ta", "bare_work_function_eV": 4.54}, "film": {"formula": "TaNi2", "space_group": "I4/mmm", "lattice_lengths_A": [3.135, 3.135, 7.807], "face": "(112)", "cells_in_the_ending": 1, "outer_planes_before_relaxing": "Ni, Ni at 0.6 Å, Ta at 1.3 Å, Ni at 1.9 Å", "on_the_relaxed_bare_face": "each element's outermost atom lies at a depth of 0.0 Å for Ni and 1.2 Å for Ta", "note": "The lattice lengths are the unstrained crystal's, and the bare levels the strained film's.", "bare_work_function_eV": 4.53}, "fit": "4 cells of TaNi₂(112) on 2 of Ta₂Ni(211), with [1-10] along [11-3], in 76.7 Å² and 132 atoms; the film is strained by +1.1% and −4.7% in the plane and +1.1% along its normal", "values": {"work_of_separation_J_per_m2": 5.25, "shortest_distance_across_A": 2.32, "contact_potential_eV": -0.0}, "standard_errors": {"work_of_separation_J_per_m2": 0.09, "contact_potential_eV": 0.13, "shortest_distance_across_A": 0.04}, "definitions": {"work_of_separation_J_per_m2": "The energy to part the interface into two relaxed slabs, with the film still strained.", "shortest_distance_across_A": "The shortest distance between an atom of the substrate and one of the film.", "contact_potential_eV": "The film's work function less the substrate's, on the bare faces that join.", "standard_errors": "Rough allowances for tied endings, a field in a slab, charge in r²SCAN's bands or a semimetal's gap on the k-mesh. They aren't statistical, and leave out the method's own error."}, "search": ["the learned potential PET-MAD, with D3's dispersion, relaxed 126 placings of 9 pairs of endings, and has a work of separation of 5.45 J/m² for this one", "Ta₂Ni ends, before relaxing and in one cell of its face, in TaNi, Ta₂ at 0.6 Å, TaNi at 1.1 Å, TaNi at 2.5 Å", "TaNi₂ ends, before relaxing and in one cell of its face, in Ni, Ni at 0.6 Å, Ta at 1.3 Å, Ni at 1.9 Å"], "other_endings": ["in the same DFT with Ta₂Ni ending in Ta, Ta₂ at 0.4 Å, TaNi at 0.9 Å, TaNi at 2.3 Å, which ranks 0.02 J/m² behind: contact potential +0.26 eV and work of separation 5.43 J/m², with a bare work function of 4.27 eV for Ta₂Ni and Ni–Ni nearest across (its joined cell's furthest atom, of Ni, moved 2.31 Å; less sure, for a rearranged joined cell and a rearranged bare slab)", "in the same DFT with Ta₂Ni ending in Ni, TaNi at 1.3 Å, Ta₂ at 1.8 Å, TaNi at 2.3 Å, which ranks 0.05 J/m² behind: contact potential +0.21 eV and work of separation 5.41 J/m², with a bare work function of 4.32 eV for Ta₂Ni and Ni–Ni nearest across (its joined cell's furthest atom, of Ni, moved 2.49 Å; less sure, for a rearranged joined cell and a rearranged bare slab)", "another pair of endings ties with the first, in this ranking or in the potential's alone, so its values could have come first"], "bonding": "shortest distance across 2.32 Å (Ni–Ta, the film's atom first); contacts within 1.17 times their covalent radii and 0.7 Å of both atoms' shortest: Ni–Ta 31.3 per nm² at 2.32–2.99 Å, Ni–Ni 11.7 per nm² at 2.35–2.86 Å, Ta–Ni 5.2 per nm² at 2.45–3.07 Å, Ta–Ta 6.5 per nm² at 2.91–3.18 Å", "structure": {"cell_A": [[3.512, 7.694, 0.0], [-9.97, 0.0, 0.0], [0.0, 0.0, 35.84]], "symbols": "Ni Ta Ta Ta Ta Ni Ni Ta Ta Ta Ta Ni Ni Ta Ta Ta Ta Ni Ni Ta Ta Ta Ta Ni Ni Ta Ta Ta Ta Ni Ni Ta Ta Ta Ta Ni Ni Ta Ta Ta Ta Ni Ni Ta Ta Ta Ta Ni Ni Ta Ta Ta Ta Ni Ni Ta Ta Ta Ta Ni Ta Ni Ni Ta Ni Ni Ta Ni Ni Ta Ni Ni Ta Ni Ni Ta Ni Ni Ta Ni Ni Ta Ni Ni Ta Ni Ni Ta Ni Ni Ta Ni Ni Ta Ni Ni Ta Ni Ni Ta Ni Ni Ta Ni Ni Ta Ni Ni Ta Ni Ni Ta Ni Ni Ta Ni Ni Ta Ni Ni Ta Ni Ni Ta Ni Ni Ta Ni Ni Ta Ni Ni", "substrate_atoms": 60, "positions_from_the_learned_potential_A": [[-0.81, 1.24, 6.62], [-3.35, 4.66, 6.99], [-6.06, 6.68, 7.26], [-3.35, 1.68, 7.32], [-0.93, 3.6, 7.64], [-3.58, 7.12, 7.65], [-4.68, 5.39, 8.98], [-0.8, 1.19, 9.16], [-3.35, 3.16, 9.53], [-2.21, 5.83, 9.6], [-3.34, 0.11, 9.93], [-0.87, 3.63, 10.16], [-2.05, 1.88, 11.35], [-4.59, 5.41, 11.56], [-2.21, 7.38, 11.88], [-4.55, 2.33, 11.99], [-2.18, 4.31, 12.3], [-3.23, 0.13, 12.53], [-5.91, 6.09, 13.7], [-1.93, 1.9, 13.93], [-4.56, 3.91, 14.22], [-3.41, 6.55, 14.33], [-4.55, 0.82, 14.64], [-2.01, 4.29, 14.85], [-3.19, 2.52, 16.04], [-5.89, 6.14, 16.25], [-1.94, 0.33, 16.73], [-0.75, 3.0, 16.81], [-3.3, 4.93, 16.77], [-4.52, 0.89, 17.23], [-5.79, 1.24, 6.62], [1.63, 4.66, 6.99], [-1.07, 6.68, 7.26], [-8.34, 1.68, 7.32], [-5.91, 3.6, 7.64], [1.4, 7.12, 7.65], [0.31, 5.39, 8.98], [-5.78, 1.19, 9.16], [-8.34, 3.16, 9.53], [-7.19, 5.83, 9.6], [-8.33, 0.11, 9.93], [-5.86, 3.63, 10.16], [-7.03, 1.88, 11.35], [0.39, 5.41, 11.56], [2.78, 7.38, 11.88], [0.43, 2.33, 11.99], [-7.17, 4.3, 12.33], [-8.23, 0.14, 12.52], [-0.88, 6.07, 13.7], [-6.97, 1.92, 13.97], [0.47, 3.86, 14.34], [1.58, 6.53, 14.4], [-9.49, 0.83, 14.76], [-7.08, 4.33, 14.95], [-8.18, 2.6, 16.33], [-0.81, 6.16, 16.27], [-7.0, 0.35, 16.64], [-5.6, 3.2, 16.7], [1.58, 5.03, 17.18], [-9.5, 0.85, 17.48], [-8.84, 0.53, 29.22], [-5.31, 5.89, 28.45], [-3.23, 7.25, 28.18], [2.68, 6.82, 27.35], [-6.97, 4.34, 26.84], [-5.24, 5.86, 25.91], [-3.21, 7.26, 25.41], [2.75, 6.8, 24.69], [-8.74, 0.52, 24.19], [-5.12, 5.82, 23.4], [-4.87, 3.38, 22.85], [2.78, 6.76, 22.02], [-8.79, 0.56, 21.6], [-5.12, 5.85, 20.75], [-3.01, 7.13, 20.71], [2.94, 6.99, 19.33], [-6.57, 4.6, 18.85], [-4.68, 6.16, 18.37], [-1.22, 6.3, 29.22], [-1.2, 3.96, 28.45], [0.87, 5.33, 28.18], [-3.18, 4.89, 27.35], [-2.86, 2.42, 26.84], [-1.13, 3.94, 25.91], [0.9, 5.33, 25.41], [-3.11, 4.88, 24.69], [-1.12, 6.29, 24.19], [-1.0, 3.9, 23.42], [-0.82, 1.48, 22.83], [-2.99, 4.91, 22.14], [-0.9, 6.2, 21.41], [-0.9, 3.75, 20.85], [1.15, 5.28, 20.18], [-3.0, 4.78, 19.67], [-3.22, 2.68, 18.4], [-0.72, 4.71, 18.58], [-7.08, 4.38, 29.22], [-7.06, 2.04, 28.45], [-4.99, 3.4, 28.18], [0.92, 2.97, 27.35], [-8.73, 0.49, 26.84], [-6.99, 2.02, 25.91], [-4.96, 3.41, 25.41], [1.0, 2.96, 24.69], [-6.98, 4.37, 24.19], [-6.87, 1.99, 23.43], [-3.1, 7.24, 23.02], [1.07, 2.98, 22.06], [-6.93, 4.35, 21.46], [-6.84, 1.93, 20.9], [-4.91, 3.35, 20.26], [1.08, 2.86, 19.39], [-8.03, 0.48, 19.31], [-6.67, 2.15, 18.48], [-2.97, 2.46, 29.22], [-2.96, 0.11, 28.45], [-0.88, 1.48, 28.18], [-4.94, 1.05, 27.35], [-1.11, 6.26, 26.84], [-2.89, 0.09, 25.91], [-0.86, 1.48, 25.41], [-4.87, 1.03, 24.69], [-2.88, 2.44, 24.19], [-2.76, 0.05, 23.41], [1.0, 5.3, 22.89], [-4.78, 0.96, 22.14], [-2.84, 2.44, 21.48], [-2.56, 0.14, 20.82], [-1.2, 1.76, 19.24], [-4.76, 0.99, 19.64], [-2.2, 6.74, 18.43], [0.3, 6.94, 18.62]], "relaxed_positions_A": [[-0.81, 1.24, 6.62], [-3.35, 4.66, 6.99], [-6.06, 6.68, 7.26], [-3.35, 1.68, 7.32], [-0.93, 3.6, 7.64], [-3.58, 7.12, 7.65], [-4.68, 5.39, 8.98], [-0.8, 1.19, 9.16], [-3.35, 3.16, 9.53], [-2.21, 5.83, 9.6], [-3.34, 0.11, 9.93], [-0.87, 3.63, 10.16], [-2.05, 1.88, 11.35], [-4.59, 5.41, 11.56], [-2.21, 7.38, 11.88], [-4.55, 2.33, 11.99], [-2.15, 4.31, 12.31], [-3.22, 0.14, 12.54], [-5.9, 6.12, 13.74], [-1.91, 1.91, 13.93], [-4.54, 3.92, 14.22], [-3.41, 6.59, 14.37], [-4.52, 0.84, 14.65], [-2.0, 4.33, 14.87], [-3.17, 2.55, 16.06], [-5.89, 6.16, 16.32], [-1.94, 0.36, 16.8], [-0.76, 3.06, 16.85], [-3.31, 4.97, 16.79], [-4.49, 0.92, 17.27], [-5.79, 1.24, 6.62], [1.63, 4.66, 6.99], [-1.07, 6.68, 7.26], [-8.34, 1.68, 7.32], [-5.91, 3.6, 7.64], [1.4, 7.12, 7.65], [0.31, 5.39, 8.98], [-5.78, 1.19, 9.16], [-8.34, 3.16, 9.53], [-7.19, 5.83, 9.6], [-8.33, 0.11, 9.93], [-5.86, 3.63, 10.16], [-7.03, 1.88, 11.35], [0.39, 5.41, 11.56], [2.78, 7.38, 11.88], [0.43, 2.33, 11.99], [-7.15, 4.31, 12.34], [-8.23, 0.16, 12.55], [-0.88, 6.09, 13.73], [-6.96, 1.95, 14.0], [0.47, 3.87, 14.36], [1.58, 6.57, 14.43], [-9.48, 0.89, 14.83], [-7.08, 4.37, 14.97], [-8.18, 2.68, 16.39], [-0.81, 6.2, 16.32], [-6.98, 0.43, 16.7], [-5.61, 3.18, 16.65], [1.6, 5.08, 17.24], [-9.49, 0.92, 17.53], [-8.8, 0.5, 29.28], [-5.27, 5.85, 28.5], [-3.19, 7.21, 28.23], [2.72, 6.78, 27.4], [-6.93, 4.3, 26.89], [-5.2, 5.83, 25.96], [-3.17, 7.22, 25.46], [2.79, 6.77, 24.74], [-8.7, 0.48, 24.24], [-5.09, 5.79, 23.42], [-4.84, 3.34, 22.87], [2.83, 6.74, 22.08], [-8.77, 0.54, 21.59], [-5.09, 5.82, 20.81], [-2.99, 7.08, 20.75], [2.98, 7.05, 19.33], [-6.44, 4.7, 18.82], [-4.62, 6.26, 18.42], [-1.18, 6.27, 29.28], [-1.16, 3.93, 28.5], [0.91, 5.29, 28.23], [-3.14, 4.86, 27.4], [-2.83, 2.38, 26.89], [-1.09, 3.9, 25.96], [0.94, 5.3, 25.46], [-3.07, 4.84, 24.74], [-1.08, 6.25, 24.24], [-0.97, 3.88, 23.46], [-0.78, 1.45, 22.89], [-2.97, 4.86, 22.17], [-0.87, 6.17, 21.4], [-0.84, 3.71, 20.88], [1.22, 5.27, 20.16], [-3.0, 4.77, 19.68], [-3.29, 2.71, 18.41], [-0.71, 4.75, 18.65], [-7.04, 4.34, 29.28], [-7.02, 2.0, 28.5], [-4.95, 3.37, 28.23], [0.96, 2.94, 27.4], [-8.69, 0.46, 26.89], [-6.95, 1.98, 25.96], [-4.93, 3.37, 25.46], [1.03, 2.92, 24.74], [-6.94, 4.33, 24.24], [-6.84, 1.95, 23.47], [-3.07, 7.19, 23.06], [1.1, 2.93, 22.12], [-6.92, 4.33, 21.46], [-6.77, 1.91, 21.0], [-4.89, 3.34, 20.31], [1.09, 2.83, 19.38], [-7.86, 0.56, 19.3], [-6.55, 2.33, 18.59], [-2.93, 2.42, 29.28], [-2.92, 0.08, 28.5], [-0.84, 1.44, 28.23], [-4.9, 1.01, 27.4], [-1.07, 6.23, 26.89], [-2.85, 0.06, 25.96], [-0.82, 1.45, 25.46], [-4.83, 1.0, 24.74], [-2.84, 2.41, 24.24], [-2.72, 0.01, 23.45], [1.04, 5.26, 22.92], [-4.73, 0.9, 22.22], [-2.82, 2.41, 21.5], [-2.5, 0.11, 20.87], [-1.24, 1.79, 19.25], [-4.77, 0.97, 19.71], [-2.19, 6.77, 18.46], [0.32, 7.0, 18.69]], "largest_force_eV_per_A": 0.036}, "notes_on_the_results": {"warnings": ["The joined cell has rearranged, moving an atom of Ni in TaNi₂ by 1.4 Å, and another search could end elsewhere.", "Alone, the slab of TaNi₂ has rearranged, moving an atom of Ni by 2.3 Å. Its bare levels are that slab's, and the work is measured against it."]}, "run_times": ["structure search with the learned potential PET-MAD and D3 (132 atoms): 438 s on 16 vCPUs (Intel Xeon).", "r²SCAN+rVV10 relaxation of a slab in our DFT code, 7 runs (60 to 132 atoms): 82 to 540 s each on 16 vCPUs (Intel Xeon).", "r²SCAN+rVV10 single point of a slab in our DFT code, 7 runs (60 to 132 atoms): 43 to 481 s each on 16 vCPUs (AMD EPYC, Intel Xeon)."]}